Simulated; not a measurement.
{"formula": "YIn2CrS6", "space_group": "R3", "property": "magnetic ground state among collinear orders", "method": {"name": "r²SCAN", "program": "dft", "known_error": "On insulators without a U in our tests, it told rightly whether a magnet has a net moment or is an antiferromagnet in 124 of 135, missed measured ordered moments by 0.4 μB on average, and gave an order to 9 of 22 that really have none. Its competing phases and elements may have used any of our builds. Put on one zero, their energies agreed within 0.13 meV per atom in nine of ten, but about one magnetic run in fifty ended in another state."}, "notes": ["The moments are spins alone, and a site's is that within a sphere whose radius is about 0.4 of its atom's shortest bond.", "A label such as S2 counts that element's sites, in the structure's order."], "caution": "Some of these results are doubtful; see the notes after them.", "structure": {"cell": {"a": 6.528, "c": 17.646}, "sites": [["Y", "3a", 0, 0, 0], ["In", "3a", 0, 0, 0.2007], ["In", "3a", 0, 0, 0.7114], ["Cr", "3a", 0, 0, 0.508], ["S", "9b", 0.0275, 0.6938, 0.1016], ["S", "9b", 0.0488, 0.3772, 0.261]], "relaxed_in": "r²SCAN", "starting_structure": "a calculated one from the Alexandria database"}, "values": {"magnetic_order": "antiferromagnetic", "kind_of_order_is_decided_in_this_method": true, "net_moment_μB_per_formula_unit": 0.0, "site_moments_μB": {"Cr": [2.74, -2.74], "S2": [0.03, -0.03]}, "list_of_orders": [{"order": "the ground state's order (spins opposed in 2/3 of the Cr–Cr pairs at 6.53 Å and 2/3 at 6.99 Å)", "energy_meV_per_magnetic_atom": -3.4}, {"order": "spins opposed in 2/3 of the Cr–Cr pairs at 6.53 Å and 1/3 at 6.99 Å", "energy_meV_per_magnetic_atom": -1.9}, {"order": "parallel spins", "energy_meV_per_magnetic_atom": 0}, {"order": "spins opposed in none of the Cr–Cr pairs at 6.53 Å and all at 6.99 Å", "energy_meV_per_magnetic_atom": 1.4}]}, "ground_state": {"method": "r²SCAN", "program": "dft", "energy_above_hull_meV_per_atom": 64}, "notes_on_the_results": {"notes": ["By their coarse meshes of k-points, the list's energies can be several meV off.", "Spins are opposed in 2/3 of the Cr–Cr pairs at 6.53 Å and in 2/3 at 6.99 Å. The spins form alternating (012) layers, 4.8 Å apart. With its spins parallel, the net moment is 3.00 μB per formula unit, which counts the spin outside the spheres too.", "This is the lowest state found from five collinear starts. The list's distances and energies, per Cr, are from rougher runs with fewer k-points, on the structure relaxed from parallel spins. With the full k-points, and relaxed only where that promised a gain, this state lies 3.3 meV per Cr below parallel spins. Relaxing this order promised next to no gain, so its structure is the one to which the parallel start relaxed. The list leaves out the state without moments, which lies at +2521.", "Without a U, the gap in r²SCAN of a compound with moments on an open d shell can be several times too narrow."]}}